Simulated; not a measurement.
{"formula": "Li2Ti6O13", "space_group": "C2/m", "property": "refractive index and optical absorption", "method": {"name": "r²SCAN by independent particles, moved to HSE06's gap, without excitons, local fields, phonons or spin–orbit coupling", "program": "dft", "known_error": "In our tests on 54 crystals with direct gaps over 1.2 eV, it missed the refractive index measured below the gap by 3% on average, while Abbe numbers were about a quarter too high, and absorption near the edge was often only half the measured."}, "notes": ["The onsets share the error of HSE06's gap. In our tests on 35 oxides of early transition metals to which it gave over 4 eV, HSE06's gap was always wider than the measured one, mostly an edge of absorption, by 1.0 eV on average.", "Coordinates of k are in the reciprocal axes of the conventional cell.", "The remaining notes are on the crystal's structure and ground state.", "In a wide-gap oxide of Ti, V, Nb, Ta, Mo or W, the gap in r²SCAN is typically 0 to 15% below the measured edge of absorption, by our tests."], "values": {"refractive_index_at_long_wavelengths": 2.08, "electronic_permittivity": 4.32, "refractive_index_at_589_nm": 2.14, "refractive_index_at_589_nm_by_polarisation": {"at 3° from a": 2.11, "along b": 2.11, "nearly perpendicular to the ab plane": 2.21}, "birefringence_at_long_wavelengths": 0.094, "birefringence_at_589_nm": 0.1, "abbe_number": 23, "onset_of_direct_absorption_at_1_per_μm_eV": 4.63, "onset_above_band_gap_eV": 0.01, "onset_of_direct_absorption_at_10_per_μm_eV": 4.76, "direct_absorption_at_589_nm_per_μm": 0, "efficiency_of_an_ideal_solar_cell_0.5_μm_thick_by_direct_absorption_percent": 0.0}, "structure": {"cell": {"a": 15.377, "b": 3.743, "c": 9.163, "beta": 99.5}, "sites": [["Li", "4i", 0.049, 0, 0.7527], ["Ti", "4i", 0.115, 0, 0.0939], ["Ti", "4i", 0.167, 0, 0.4354], ["Ti", "4i", 0.2295, 0, 0.7711], ["O", "2a", 0, 0, 0], ["O", "4i", 0.0736, 0, 0.2879], ["O", "4i", 0.1292, 0, 0.6129], ["O", "4i", 0.1584, 0, 0.9049], ["O", "4i", 0.2389, 0, 0.2432], ["O", "4i", 0.2958, 0, 0.5725], ["O", "4i", 0.3531, 0, 0.8878]], "relaxed_in": "r²SCAN", "starting_structure": "a measured one from the Crystallography Open Database"}, "ground_state": {"method": "r²SCAN", "program": "dft", "energy_above_hull_meV_per_atom": 27, "magnetic_order": "none"}, "notes_on_the_results": {"notes": ["Every transition is moved up by 1.20 eV, which makes the least direct gap 4.63 eV, as in HSE06. That is also its band gap, to within 0.02 eV.", "The transition across r²SCAN's least direct gap, at a point near k = (0.92, 0.36, 0), is weak: its Kane energy 2|p|²/m is 0.11 eV, as a mean over polarisations. The first transition at that point whose mean Kane energy is 1 eV or more lies 1.00 eV higher.", "The polarisations' onsets lie close together: their spread, from where one reaches 1 per μm to where all do, is 0.02 eV.", "Up to 12 eV, the mean ε₂, smoothed, has peaks of 7.3 at 5.9 eV and 5.5 at 9.2 eV."]}, "run_times": {"this_property": ["HSE06 single point with band energies (21 atoms, 25 k-points, bands at 8 k-points): 33 s on 16 vCPUs (AMD EPYC).", "r²SCAN single point with independent-particle optics, 2 runs (21 atoms, 81 k-points): 23 s (1 k-point for the optics, 62 empty bands) and 11 min (89 empty bands) on 4 vCPUs (AMD EPYC).", "Together these used 54 vCPU-minutes."]}}